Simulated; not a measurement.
{"formula": "C18H12Br5Fe2N6S6", "space_group": "R3", "property": "magnetocrystalline anisotropy and orbital moments", "method": {"name": "r²SCAN with spin–orbit coupling, in the projected form, by second variation", "program": "dft", "known_error": "On insulators with first-row d³ or high-spin d⁵ ions in our tests, it missed the measured anisotropy by up to 0.35 meV per magnetic atom. On eight of those in the DFT code, second variation missed by up to 0.13 meV, which was half of that crystal's measured value, and gave the wrong sign for one with a tiny anisotropy. r²SCAN has no unique form for spins that can tilt. On 60 random magnets with small cells, in the DFT code but with older PAW data and coarser k-meshes, the spin–orbit part in its multicollinear form, which we trust less, differed from the projected form's by a median of 21%, and had the other sign for 6. In the projected form, second variation came within 10% of self-consistent runs for 56 of the 58 of those that had both."}, "notes": ["These values belong to the calculated collinear order, which may well not be the real one, and another order would have others.", "The anisotropy is for 0 K, and includes the dipolar energy. We haven't tested the orbital moments against measurements.", "An element's sites are numbered as they come in the structure.", "The remaining notes are on the crystal's structure and ground state.", "Without a U, the gap in r²SCAN+rVV10 of a compound with moments on an open d shell can be several times too narrow.", "r²SCAN+rVV10 can choose the wrong magnetic order, or give one to a crystal that really has none."], "caution": "Some of these results are doubtful; see the notes after them.", "values": {"anisotropy_constant_MJ_per_m3": 0.026, "anisotropy_energy_meV_per_magnetic_atom": 0.12, "easy_axis": "c", "direction_is_clear_of_the_known_error": false, "spin_magnetisation_T": 0.08, "orbital_moments_μB": {"spins along c": {"Fe1": 0.064, "Br2": 0.011, "Br3": 0.016}, "spins along a": {"Fe1": 0.062, "Br2": 0.016, "Br3": 0.015}}}, "structure": {"cell": {"a": 11.999, "c": 17.601}, "sites": [["Fe", "3a", 0, 0, 0.0009], ["Fe", "3a", 0, 0, 0.3571], ["C", "9b", 0.0038, 0.1733, 0.4819], ["C", "9b", 0.0446, 0.7085, 0.2706], ["C", "9b", 0.055, 0.8045, 0.3171], ["C", "9b", 0.066, 0.5402, 0.0527], ["C", "9b", 0.1702, 0.3745, 0.4276], ["C", "9b", 0.195, 0.1126, 0.232], ["N", "9b", 0.0449, 0.1531, 0.4171], ["N", "9b", 0.1417, 0.1233, 0.2948], ["H", "9b", 0.0145, 0.7728, 0.6104], ["H", "9b", 0.165, 0.0671, 0.5174], ["H", "9b", 0.1665, 0.0228, 0.2032], ["H", "9b", 0.1929, 0.098, 0.7474], ["S", "9b", 0.0019, 0.4146, 0.1751], ["S", "9b", 0.0779, 0.7243, 0.864], ["Br", "3a", 0, 0, 0.6458], ["Br", "3a", 0, 0, 0.8677], ["Br", "9b", 0.0399, 0.2021, 0.0426]], "relaxed_in": "r²SCAN+rVV10", "starting_structure": "a measured one from the Crystallography Open Database"}, "ground_state": {"method": "r²SCAN+rVV10", "program": "dft", "energy_above_hull_meV_per_atom": 238, "magnetic_order": "ferromagnetic", "kind_of_order_is_decided_in_this_method": false}, "notes_on_the_results": {"notes": ["Spin–orbit coupling is added to the collinear state by second variation. In r²SCAN the spin moments within atomic spheres are Fe1 3.78, Br2 0.15, Br3 0.15 μB. Without spin–orbit coupling, and on a rough k-mesh, the gap is about 0.8 eV.", "The easy axis comes out as c. Spins at right angles to it, along a, cost 0.117 meV per magnetic atom more, so K = 0.0256 MJ/m³, to within about 0.0001 from the k-points and their smearing. In our tests on insulators semilocal functionals have missed by as much as this K, so which direction is easiest is in some doubt.", "In meV per magnetic atom, the energy along a less that along c is made of +0.117 from spin–orbit coupling in second variation and +0.000 from the dipolar fields between the atoms (without a sample's shape). Half the change in each element's spin–orbit energy is Fe +0.083, C +0.000, N +0.000, H +0.000, S +0.000, Br +0.032. That splits what two elements cause together equally between them, and would add up to the first part if second order were exact.", "Orbital moments are means over a site's atoms, projected on orthogonalised (Löwdin) atomic orbitals, in second variation, and positive where parallel to the atom's spin.", "The anisotropy field 2|K|/M would be 0.81 T and the hardness 2.25, but no field, magnetic hardness or energy product is given as a value where μ₀M is under 0.2 T.", "The dipolar part is summed over the spin density of the run without spin–orbit coupling. It leaves out each atom's field on itself, taking an atom to be all the points that lie nearest to it. With touching spheres as the atoms, it would be +0.001 meV per magnetic atom, in place of +0.000.", "In its projected form, r²SCAN sees the spin density only along the direction that is being tested, so a tilt of the spins away from that direction has no exchange field.", "The finest k-mesh has 216 points, with a smearing of 0.05 eV. The directions are compared by their free energies at that smearing. The PAW data and the cutoff, of 561 eV, are the defaults of the DFT code.", "The remaining notes are on the crystal's structure and ground state.", "The magnetic order is undecided, since the lowest states are too close to rank with confidence. The spins lie 9.1 Å or more apart and hardly couple, so they would be paramagnetic at all but the lowest temperatures."]}, "run_times": {"this_property": ["r²SCAN single point (49 atoms, 3×3×3 k-mesh, spin-polarised): 29 s on 8 vCPUs (Intel Xeon).", "NumPy and SciPy, dipolar sum over the spin density: 58 s on 8 vCPUs (Intel Xeon).", "r²SCAN single point with force-theorem magnetic anisotropy, continued from the converged state (49 atoms, 3×3×3 k-mesh, 6×6×6 k-mesh for the non-self-consistent bands, spin-polarised): 4.2 min on 8 vCPUs (Intel Xeon).", "Together these used 45 vCPU-minutes."]}}